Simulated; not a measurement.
{"formula": "Ce5AgSn3", "space_group": "P6_3/mcm", "property": "a calculation that gave no result", "of": {"calculation": "small strains"}, "method": {"name": "small strains, for the crystal as relaxed in r²SCAN", "program": "The DFT code for the ground state"}, "notes": ["The remaining notes are on the crystal's structure and ground state.", "r²SCAN leaves the 4f electron of trivalent Ce at the Fermi level, which can make an insulator a metal. A partly filled 4f shell has several states in r²SCAN, and a calculation can end in one that is up to 0.1 eV per atom above the lowest.", "r²SCAN can give a metal moments that are too large, or that the real one lacks, and can choose the wrong order."], "structure": {"cell": {"a": 9.652, "c": 6.619}, "sites": [["Ce", "4d", "1/3", "2/3", 0], ["Ce", "6g", 0.2831, 0, 0.25], ["Ag", "2b", 0, 0, 0], ["Sn", "6g", 0.6283, 0, 0.25]], "relaxed_in": "r²SCAN", "starting_structure": "a calculated one from the Materials Project"}, "ground_state": {"method": "r²SCAN", "program": "dft", "energy_above_hull_meV_per_atom": 14, "magnetic_order": "ferromagnetic"}, "notes_on_the_results": {"notes": ["A strained cell's electrons did not reach self-consistency."]}, "run_times": {"this_calculation": ["r²SCAN relaxation in a fixed cell for the elastic constants, 2 runs (18 atoms, 490 k-points, spin-polarised, 4 steps): 7.4 to 11 min each on 16 vCPUs (Intel Xeon).", "r²SCAN relaxation in a fixed cell for the elastic constants, with its SCF unconverged, 4 runs (18 atoms, 490 k-points, spin-polarised): 33 to 55 min each on 16 vCPUs (Intel Xeon), summing to 2.9 h.", "Together these used 52 vCPU-hours."]}}